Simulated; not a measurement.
{"material": "amorphous Si₅₄B₃₁P₁₅ oxide", "nominal_atomic_percent": {"B": 10.62, "O": 65.75, "P": 5.14, "Si": 18.49}, "how_its_cells_were_made": "The learned potential PET-MAD-S 1.6 cooled 6 melts of about 102 atoms (starting temperature 4200 to 4500 K) at 120 K/ps, with its pressure corrected to DFT's, to 45% of their starting temperature, and then to 300 K in a few ps. VASP, in r²SCAN+rVV10 without spin, then relaxed each glass's atoms and volume at 0 K. Springs kept the hot anions from pairing. So fast a quench leaves more disorder than a real glass has, and the composition may really crystallise or unmix.", "cells": 6, "density": {"method": "The volume that VASP's r²SCAN+rVV10 gave after the learned potential's quench.", "known_error": "It was 4% from the measured density (root mean square) in 45 oxide glasses and dense films.", "g_per_cm3": 2.22}, "thermal_conductivity": {"method": "Calculated by the harmonic theory of Allen and Feldman, in r²SCAN+rVV10 without spin, by our plane-wave PAW DFT code. That relaxed each cell's atoms again at its volume, to 0.003 eV/Å, and found its force constants by perturbation theory, at 500 eV and Γ. They were interpolated to 4×4×4 wavevectors, with the long-ranged forces of the Born charges. A mode's diffusivity sums its couplings to the others by the heat flux, and we gave that sum's delta function a Gaussian's standard deviation of 1.6 to 1.7 meV, which is four spacings of the lower half of the modes. The modes have Bose–Einstein statistics, and the structure is frozen at every temperature. Anharmonicity, the long free paths of sound waves, any electrons' heat and a film's interfaces are left out.", "known_error": "It usually reads low, and it failed its check on films. For about 55 bulk oxide glasses at room temperature, it gave a median 0.8 of the measured value, and 0.65 to 1.1 for eight in ten. About a quarter of those were measured as diffusivities, which we multiplied by our own heat capacities. For 19 oxide and nitride films the median was 0.8 too, but that range was 0.5 to 1.6, and it predicted the changes between one laboratory's films no better than assuming none. In–Zn and In–Ga–Zn oxides read 0.45 to 0.75, and no oxide of Hf or Zr could be checked. Other temperatures are nearly unchecked, and the cold values can be much lower still, as Si₃N₄'s was at 100 K.", "numerical_tests": "In tests on three to fourteen oxide cells each, other k-points, a higher cutoff or HSE06 moved the value at 300 K by under 2%. Twice the atoms moved Al₂O₃'s by 2%, and SiO₂'s by −1 ± 8%. VASP's force constants, with our own sum, agreed within 3% in two cells.", "cautions": ["Some of these results are doubtful; see the notes after them."], "at_300_k_w_per_m_k": 0.75, "its_standard_error_over_the_cells": 0.03, "by_cell_at_300_k_w_per_m_k": {"1": 0.733, "2": 0.702, "3": 0.711, "4": 0.707, "5": 0.784, "6": 0.861}, "thermal_diffusivity_at_300_k_mm2_per_s": 0.443, "by_temperature_w_per_m_k": {"100 K": 0.373, "150 K": 0.512, "200 K": 0.614, "250 K": 0.69, "300 K": 0.75, "400 K": 0.835, "500 K": 0.891, "600 K": 0.93}, "notes_on_the_results": {"cautions": ["In cell 3, some interpolated modes away from Γ are imaginary, and are left out."]}}, "minimum_thermal_conductivity": {"method": "Cahill and Pohl's formula, for comparison, with the speeds of sound from Voigt's averages of VASP's r²SCAN+rVV10 elastic constants. For those a learned potential proposed how the ions follow a strain.", "known_error": "For about 75 oxides and nitrides, the value at 300 K was a median 1.0 times the measured one, and 0.7 to 1.6 for eight in ten. Such cells' Young's moduli average about a fifth under the measured ones, so the speeds are probably a tenth low.", "longitudinal_and_transverse_speeds_km_per_s": [5.03, 3.02], "at_300_k_w_per_m_k": 0.96, "at_high_temperature_w_per_m_k": 1.1}, "thermodynamics": {"method": "Our harmonic sums over the same r²SCAN+rVV10 modes of our DFT code, at constant volume.", "known_error": "They weren't checked against measurements. They leave out anharmonicity, expansion, the glass transition and the configurational entropy.", "heat_capacity_j_per_g_k": {"100 K": 0.277, "150 K": 0.426, "200 K": 0.555, "250 K": 0.666, "300 K": 0.762, "400 K": 0.913, "500 K": 1.02, "600 K": 1.1}, "vibrational_entropy_at_300_k_j_per_k_and_mole_of_atoms": 13.8, "zero_point_energy_mev_per_atom": 112.0}, "vibrations": {"method": "Our sums over the same harmonic r²SCAN+rVV10 modes and Allen–Feldman diffusivities of our DFT code, with the cells pooled. A participation ratio is 1 where all atoms share a mode's energy equally.", "known_error": "They weren't checked against measurements. In four cells of various glasses, VASP's wavenumbers agreed within about 5 cm⁻¹ (root mean square). So small a cell describes the lowest band poorly, and overstates a localised mode's participation ratio.", "columns": ["per cent of the modes", "their mean diffusivity in mm²/s", "per cent of the conductivity at 300 K", "their mean participation ratio at Γ", "per cent of the infrared intensity at Γ, by the Born charges of every cell"], "by_wavenumber_per_cm": {"0 to 100": [7.0, 0.757, 20.9, 0.46, 0.0], "100 to 200": [10.8, 0.61, 25.2, 0.45, 0.2], "200 to 300": [10.0, 0.505, 18.0, 0.43, 0.6], "300 to 400": [11.1, 0.398, 14.0, 0.46, 2.4], "400 to 500": [10.6, 0.307, 9.0, 0.43, 7.1], "500 to 600": [6.5, 0.243, 3.6, 0.35, 3.9], "600 to 700": [7.2, 0.257, 3.5, 0.26, 3.9], "700 to 800": [5.7, 0.307, 2.6, 0.33, 3.5], "800 to 900": [4.7, 0.14, 0.8, 0.2, 4.4], "900 to 1000": [5.2, 0.099, 0.5, 0.15, 10.4], "1000 to 1100": [5.7, 0.17, 0.6, 0.16, 22.0], "1100 to 1200": [6.2, 0.244, 0.8, 0.19, 15.4], "1200 to 1300": [3.0, 0.142, 0.2, 0.11, 6.1], "1300 to 1400": [3.5, 0.183, 0.2, 0.09, 10.6], "1400 to 1500": [2.3, 0.231, 0.1, 0.07, 7.6], "1500 to 1600": [0.5, 0.139, 0.0, 0.05, 1.6], "1600 to 1700": [0.1, 0.021, 0.0, 0.03, 0.2]}}, "dielectric_response": {"method": "Perturbation theory in r²SCAN+rVV10 by our DFT code, on a shifted 2×2×2 mesh, with the ions' part from the harmonic modes at Γ. One soft mode can dominate that part in a cell, so these are medians over every cell.", "known_error": "These weren't themselves checked against measurements. In 356 oxide cells both constants were a median 2% above those of a method in VASP, whose static constant erred by about 25% against measured oxides. That one was 1.6 to 1.8 times too high for five of nine films with much La or Zr, and only 0.4 to 0.6 of the four highest measured constants, those of Nb₂O₅, SrTa₂O₆, LaLuO₃ and a bismuth borate.", "electronic_dielectric_constant": 2.17, "static_dielectric_constant": 3.87, "mean_born_charges_e": {"B": 2.29, "O": -1.55, "P": 3.38, "Si": 3.27}}, "run_times": ["r²SCAN+rVV10 relaxation, perturbation theory with a field and Allen–Feldman sums in our DFT code, 6 runs (100 to 102 atoms): 383 to 608 s each on 16 vCPUs (AMD EPYC)."]}